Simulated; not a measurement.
{"formula": "NiPdPtCu", "space_group": "I-4m2", "property": "magnetic ground state among collinear orders", "method": {"name": "r²SCAN", "program": "dft", "known_error": "On metals of V to Ni other than oxides and halides in our tests, it told rightly whether a magnet has a net moment or is an antiferromagnet in 82 of 96, made strong magnets' net moments 14% too large on average, and gave moments to 13 of 22 that have no magnetic order. Its competing phases and elements may have used any of our builds. Put on one zero, their energies agreed within 0.13 meV per atom in nine of ten, but about one magnetic run in fifty ended in another state."}, "notes": ["The moments are spins alone, and a site's is that within a sphere whose radius is about 0.4 of its atom's shortest bond.", "The values with spin–orbit coupling rest on a further run, with no atom moved and the spins started along c. All the others leave it out.", "Moments that are too large can reverse the polarisation's sign, as they do in iron.", "In our tests r²SCAN made most magnetic metals' net moments too large, a few by over half. A weak moment can be several times too large, and even a large one may not be real."], "caution": "Some of these results are doubtful; see the notes after them.", "values": {"magnetic_order": "ferromagnetic", "kind_of_order_is_decided_in_this_method": true, "net_moment_μB_per_formula_unit": 1.54, "magnetisation_T": 0.34, "site_moments_μB": {"Ni": 1.07, "Pd": 0.24, "Pt": 0.3, "Cu": 0.04}, "spin_polarisation_at_fermi_level_percent": -47, "with_spin_orbit": {"sizes_of_spin_moments_μB": {"Ni": 1.05, "Pd": 0.22, "Pt": 0.29}, "net_spin_moment_μB_per_formula_unit": 1.5}, "without_it_on_the_same_k_points": {"sizes_of_spin_moments_μB": {"Ni": 1.07, "Pd": 0.24, "Pt": 0.3}, "net_spin_moment_μB_per_formula_unit": 1.54}, "list_of_orders_from_another_structure_or_filling": [{"order": "parallel spins", "energy_meV_per_magnetic_atom": 0}, {"order": "spins opposed in 1/4 of the Ni–Ni pairs at 4.21 Å and half at 5.95 Å", "energy_meV_per_magnetic_atom": 38}, {"order": "spins opposed in 2/3 of the Ni–Ni pairs at 4.21 Å and none at 5.95 Å", "energy_meV_per_magnetic_atom": 42}, {"order": "spins opposed in half of the Ni–Ni pairs at 4.21 Å and all at 5.95 Å", "energy_meV_per_magnetic_atom": 42}]}, "structure": {"cell": {"a": 3.881, "c": 7.006}, "sites": [["Ni", "2a", 0, 0, 0], ["Pd", "2c", 0, 0.5, 0.25], ["Pt", "2d", 0, 0.5, 0.75], ["Cu", "2b", 0, 0, 0.5]], "relaxed_in": "r²SCAN", "starting_structure": "a calculated one from the Alexandria database"}, "ground_state": {"method": "r²SCAN", "program": "dft", "energy_above_hull_meV_per_atom": 25}, "notes_on_the_results": {"notes": ["By their coarse meshes of k-points, the list's energies can be several meV off.", "The runs in the list of orders had another structure, spin state or filling of the orbitals than the ground state, so their energies don't measure the coupling of its spins.", "The polarisation is averaged over about 0.1 eV, and is negative since it favours the minority spin.", "The crystal's relaxation began in space group F-43m with 4 atoms in the primitive cell, and didn't keep that symmetry.", "This is the lowest state found from six collinear starts. The list's distances and energies, per Ni, are from rougher runs with fewer k-points, on the structure to which parallel spins first relaxed. With the two compared states relaxed and with the full k-points, the best other state (spins opposed in 2/3 of the pairs at 4.21 Å and none at 5.95 Å) lies 60 meV per Ni higher. The list leaves out further states, from +46 up.", "Parallel spins gain 100 meV per Ni by a distortion that changes the crystal's symmetry, to which an opposed order led, and the comparison allows for that."]}}